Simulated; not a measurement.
{"formula": "MnRe2O8", "space_group": "C2/m", "property": "Bader charges", "method": {"name": "r²SCAN+U+rVV10 (U = 1.7 eV on Mn), with Bader's analysis of the density", "program": "our DFT code", "known_error": "In our tests on over 100 crystals, our DFT code's and VASP's mean charges of an element differed by 0.01 e in the median, and by about 0.3 e at most, in perchlorates, where our DFT code's match a calculation with all the electrons."}, "notes": ["Sites are numbered by element in the order of the structure's list, and are given only where an element's atoms differ by 0.05 e or more.", "A Bader charge is not an oxidation state: in a salt it's usually smaller, and in an alloy it also counts how the atoms share the space.", "Our own script averages the atoms' charges, and gives any maximum of the density on a bond between two like atoms of a non-metal or metalloid to those atoms.", "The values leave out spin–orbit coupling.", "The remaining notes are on the crystal's structure and ground state.", "In our tests on oxides, the gap in r²SCAN with a U missed measured ones by 0.5 eV on average, and was about as often too wide as too narrow.", "r²SCAN+U+rVV10 can choose the wrong magnetic order, or give one to a crystal that really has none."], "values": {"mean_charges_e": {"Mn": 1.69, "Re": 2.96, "O": -0.95}, "charges_of_unlike_sites_e": {"O1": -0.97, "O2": -0.87, "O3": -0.98}, "mean_basin_volumes_Å3": {"Mn": 9.7, "Re": 11.2, "O": 15.9}}, "structure": {"cell": {"a": 9.954, "b": 5.946, "c": 5.4, "beta": 92.5}, "sites": [["Mn", "2a", 0, 0, 0], ["Re", "4i", 0.3304, 0, 0.3092], ["O", "4i", 0.1561, 0, 0.2853], ["O", "4i", 0.3743, 0, 0.6193], ["O", "8j", 0.1123, 0.2569, 0.8289]], "relaxed_in": "r²SCAN+U+rVV10 (U = 1.7 eV on Mn)", "starting_structure": "a calculated one from the Materials Project"}, "ground_state": {"method": "r²SCAN+U+rVV10", "program": "our DFT code", "energy_above_hull_meV_per_atom": 0, "magnetic_order": "antiferromagnetic"}, "notes_on_the_results": {"notes": ["The remaining notes are on the crystal's structure and ground state.", "The crystal's relaxation began in space group P-3 with 11 atoms in the primitive cell, and didn't keep that symmetry.", "An estimate puts this formula's other structure higher. It rests on a stored DFT result in our DFT code's r²SCAN+U+rVV10."]}, "run_times": {"this_property": ["Our DFT code, r²SCAN+U+rVV10 single point with Bader charges (22 atoms, 192 k-points, spin-polarised): 71 s on 16 vCPUs (AMD EPYC)."]}}